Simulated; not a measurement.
{"formula": "Rb6Sn3Cl14", "space_group": "P3", "property": "orbital make-up of the electronic states", "method": {"name": "r²SCAN+rVV10, with Löwdin's projections of the states", "program": "our DFT code", "known_error": "In our tests on 61 crystals, our DFT code and VASP agreed within 0.05 eV on a centre and 1 point on a share nine times in ten, but another choice of orbitals often changes a share by 10 to 60% of itself, and typically moves a centre by 0.1 eV, or by 0.3 for an early metal's d and 0.7 for a metal's p."}, "notes": ["Our DFT code projects the states on free atoms' orbitals, made orthogonal by Löwdin's method, and our own script averages over energy, so counts and shares are approximate.", "A shell's centre is the mean energy of the middle 80% of its filled states, over all its element's atoms, and its marks are the means around their 10% and 90% points. Its count includes its share of the bonds, so a formally empty shell has one too.", "Energies are from the valence-band top, and states are counted down to −17 eV. A shell may have gaps between its marks, so its centre is a mean and needn't be a level. Weight in a distant band can pull a mark far out, and the centre too.", "The shares of the highest filled and the lowest empty state are means over any states that are degenerate with them. Those within 0.3 eV can differ, since a flatter band nearby can outweigh that state.", "The rest of the states lies in shells that aren't named, such as most elements' outer s, or in no orbital, as between the atoms. Most metals' empty p shells aren't projected on, so their neighbours' counts and shares take in part of that weight.", "These states are calculated without spin–orbit coupling, which would split Rb 4p and Sn 5p.", "The remaining notes are on the crystal's structure and ground state.", "The gap of a halide in r²SCAN+rVV10 is typically 25 to 35% too narrow, by our tests."], "caution": "The crystal's structure or ground state is in some doubt; see the notes after the results.", "structure": {"cell": {"a": 10.891, "c": 8.01}, "sites": [["Rb", "3d", 0.0374, 0.4783, 0], ["Rb", "3d", 0.2699, 0.2219, 0.4697], ["Sn", "1a", 0, 0, 0.0236], ["Sn", "1b", "1/3", "2/3", 0.5709], ["Sn", "1c", "2/3", "1/3", 0.6457], ["Cl", "1a", 0, 0, 0.6476], ["Cl", "1b", "1/3", "2/3", 0.1724], ["Cl", "3d", 0.0411, 0.2179, 0.2008], ["Cl", "3d", 0.1936, 0.7556, 0.7416], ["Cl", "3d", 0.4563, 0.2541, 0.824], ["Cl", "3d", 0.5232, 0.1244, 0.4697]], "relaxed_in": "r²SCAN+rVV10", "starting_structure": "a calculated one from the Alexandria database"}, "values": {"filled_shells": {"Rb 4p": {"electrons_per_atom": 6.0, "centre_eV": -9.7, "lower_mark_eV": -9.8, "upper_mark_eV": -9.6}, "Sn 5s": {"electrons_per_atom": 1.6, "centre_eV": -5.31, "lower_mark_eV": -11.2, "upper_mark_eV": 0.0}, "Sn 5p": {"electrons_per_atom": 1.5, "centre_eV": null, "lower_mark_eV": null, "upper_mark_eV": -2.1}, "Cl 3p": {"electrons_per_atom": 5.6, "centre_eV": -2.42, "lower_mark_eV": -4.1, "upper_mark_eV": -1.3}}, "shares_within_0.3_eV_of_the_valence_band_top_percent": {"Cl 3p": 68, "Sn 5s": 26, "Sn 5p": 3, "the rest": 3}, "shares_within_0.3_eV_of_the_conduction_band_bottom_percent": {"Cl 3p": 49, "Sn 5s": 41, "Sn 5p": 1, "the rest": 9}, "shares_of_the_highest_filled_state_percent": {"Cl 3p": 69, "Sn 5s": 25, "Sn 5p": 4, "the rest": 2}, "shares_of_the_lowest_empty_state_percent": {"Cl 3p": 48, "Sn 5s": 40, "Sn 5p": 2, "the rest": 10}}, "ground_state": {"method": "r²SCAN+rVV10", "program": "our DFT code", "energy_above_hull_meV_per_atom": 90, "magnetic_order": "none"}, "notes_on_the_results": {"notes": ["Part of Sn 5p lies far down, among the s bands, which pull its lower mark down to −15.3 eV, and can pull its centre too, which comes out at −5.94 eV, so neither is given as a value.", "The highest energy at which Rb 4p holds most of the states is −9.50 eV, and the next band begins 1.85 eV above that.", "The remaining notes are on the crystal's structure and ground state.", "The crystal's relaxation moved far from the starting structure."]}, "run_times": {"this_property": ["Our DFT code, r²SCAN+rVV10 single point with density of states (23 atoms, 3×3×3 k-mesh, 252-point k-mesh for the density of states): 3.2 min on 16 vCPUs (Intel Xeon)."]}}